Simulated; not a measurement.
{"material": "I4/mmm XeF₂(110) on P-4m2 CdZnTe₂(100) [zincblende (110)]", "family": "junctions of semiconductors and insulators", "design": {"substrate": "CdZnTe2", "film": "XeF2", "fit": 1}, "method": "One abrupt interface between two stoichiometric slabs in vacuum, at 0 K, with the film strained to the substrate. Indices are on the axes of each space group's standard setting. Each crystal was relaxed beforehand in r²SCAN+rVV10 in VASP. The learned potential PET-MAD ranked its faces and endings, and with D3 chose the arrangement, and but for magnetic metals and some other magnets set the film's thinning and inner displacements and each slab's far face, which DFT holds as they are. r²SCAN+rVV10 in our DFT code (PAW, 480 eV, dipole correction) relaxed up to 6 Å on each side of the interface, and the same atoms of each slab alone, for up to three pairs of endings. The values are those of the pair with the highest work of separation less the cost of its two cuts, which is the potential's less what the bare slabs gain in DFT. Band edges are those of the unstrained bulk crystals in HSE06, plus any spin–orbit shift from r²SCAN in VASP, lined up by the atoms' potentials in each slab's middle, and followed to the interface along any field there.", "check_against_measurements": {"summary": "The valence offsets were compared with published measurements on 103 pairs, whatever face was measured, and the conduction offsets on 40, many of them derived from measured gaps. They were 0.91 and 0.93 eV off (root mean square). Half of the valence offsets were within 0.38 eV, but 19 missed by over 1 eV, and the worst by 3.9 eV. Sorted afterwards, those with a face that is said to be made neutral by a partly filled plane, or with a warning of a field, did no better than predicting no change, and those with a gap of over 6 eV were about 1.2 eV off. The work and the dipole are unchecked. About a fifth of the library was added after this comparison: most of its magnets, ordered alloys and semimetals, every crystal of over 24 atoms, and those with Pr, Nd or a noble gas.", "properties": {"valence offset": {"bar": "missed, with a mean error in a change of 0.92 eV, against a bar of 0.35 and 1.76 for predicting no change", "least_change_taken_as_resolved": "0.95 eV"}, "conduction offset": {"bar": "missed, with a mean error in a change of 0.70 eV, against a bar of 0.35 and 1.42 for predicting no change", "least_change_taken_as_resolved": "0.95 eV"}}}, "known_limit": "Our DFT code often warns that a k-mesh, which is shifted off Γ, lacks the crystal's symmetry. For 107 bulk crystals with that warning, the HSE06 gaps were within 0.1 eV of VASP's. Its effect on the slabs is untested.", "warnings": ["Under this face, CdZnTe₂'s ordered cell has planes with unlike shares of Cd and Zn, where a random alloy's are alike. So its bare levels and the values belong to this ordering and ending, and needn't be the alloy's.", "CdZnTe₂ is a small ordered cell, which stands for a crystal whose mixed atoms are usually disordered. Its gap and band edges may differ from a random one's by a few tenths of an eV.", "Nothing tests how far the two crystals would react in time, or whether this interface could be grown. Other faces, endings or oxygen contents can give very different values."], "caution": "Some of these results are doubtful; see the notes after them.", "substrate": {"formula": "CdZnTe2", "space_group": "P-4m2", "lattice_lengths_A": [4.431, 4.431, 6.381], "face": "(100)", "cells_in_the_ending": 1, "outer_planes_before_relaxing": "CdTe, ZnTe at 2.2 Å", "on_the_relaxed_bare_face": "each element's outermost atom lies at a depth of 0.0 Å for Te, 0.7 Å for Cd and 2.3 Å for Zn", "hse06_gap_eV": 1.53, "r2scan_rvv10_gap_without_spin_orbit_coupling_eV": 1.36, "spin_orbit_coupling_included": true, "bare_ionisation_energy_eV": 5.32, "bare_electron_affinity_eV": 3.79}, "film": {"formula": "XeF2", "space_group": "I4/mmm", "lattice_lengths_A": [4.113, 4.113, 7.028], "face": "(110)", "cells_in_the_ending": 1, "outer_planes_before_relaxing": "XeF₂, XeF₂ at 2.9 Å", "on_the_relaxed_bare_face": "each element's outermost atom lies at a depth of 0.0 Å for F and 0.0 Å for Xe", "note": "The lattice lengths are the unstrained crystal's, and the bare levels the strained film's.", "hse06_gap_eV": 3.88, "r2scan_rvv10_gap_without_spin_orbit_coupling_eV": 2.94, "spin_orbit_coupling_included": true, "bare_ionisation_energy_eV": 7.84, "bare_electron_affinity_eV": 3.96}, "fit": "7 cells of XeF₂(110) on 5 of CdZnTe₂(100), with [1-1-3] along [02-1], in 141.3 Å² and 247 atoms; the film is strained by +0.2% and −1.4% in the plane and +0.6% along its normal", "values": {"valence_offset_eV": -2.98, "conduction_offset_eV": -0.63, "work_of_separation_J_per_m2": 0.2, "shortest_distance_across_A": 2.46, "interface_dipole_eV": -0.46, "alignment": "staggered (type II), with the lower conduction edge in XeF₂ and the higher valence edge in CdZnTe₂"}, "standard_errors": {"valence_offset_eV": 0.04, "conduction_offset_eV": 0.04, "interface_dipole_eV": 0.01, "shortest_distance_across_A": 0.16}, "definitions": {"valence_offset_eV": "The film's valence edge less the substrate's.", "conduction_offset_eV": "The film's conduction edge less the substrate's.", "work_of_separation_J_per_m2": "The energy to part the interface into two relaxed slabs, with the film still strained.", "shortest_distance_across_A": "The shortest distance between an atom of the substrate and one of the film.", "interface_dipole_eV": "How far joining raises the film's levels against the substrate's, from where a common vacuum level puts them.", "standard_errors": "Rough allowances for tied endings, a field in a slab, charge in r²SCAN's bands or a semimetal's gap on the k-mesh. They aren't statistical, and leave out the method's own error."}, "search": ["the learned potential PET-MAD, with D3's dispersion, relaxed 32 placings of 2 pairs of endings, and has a work of separation of 0.35 J/m² for this one", "CdZnTe₂ ends, before relaxing and in one cell of its face, in CdTe, ZnTe at 2.2 Å", "XeF₂ ends, before relaxing and in one cell of its face, in XeF₂, XeF₂ at 2.9 Å", "CdZnTe₂'s indices are on its ordered cell's axes, and its (100) is the (110) face of its parent zincblende"], "other_endings": ["in the same DFT with CdZnTe₂ ending in ZnTe, CdTe at 2.2 Å, which ranks 0.01 J/m² behind: valence offset −2.90 eV, conduction offset −0.55 eV, dipole −0.48 eV and work of separation 0.19 J/m², with a bare ionisation energy of 5.42 eV for CdZnTe₂ and F–Zn nearest across (its joined cell's furthest atom, of F, moved 2.19 Å; less sure, for a rearranged joined cell)", "another pair of endings ties with the first, in this ranking or in the potential's alone, so its values could have come first"], "bonding": "shortest distance across 2.46 Å (F–Cd, the film's atom first); contacts within 1.17 times their covalent radii and 0.7 Å of both atoms' shortest: none", "structure": {"cell_A": [[-8.861, 6.381, 0.0], [-4.431, -12.761, 0.0], [0.0, 0.0, 56.0]], "symbols": "Zn Te Cd Te Zn Te Cd Te Zn Te Cd Te Zn Te Cd Te Zn Te Cd Te Zn Te Cd Te Zn Te Cd Te Zn Te Cd Te Zn Te Cd Te Zn Te Cd Te Zn Te Cd Te Zn Te Cd Te Zn Te Cd Te Zn Te Cd Te Zn Te Cd Te Zn Te Cd Te Zn Te Cd Te Zn Te Cd Te Zn Te Cd Te Zn Te Cd Te Zn Te Cd Te Zn Te Cd Te Zn Te Cd Te Zn Te Cd Te Zn Te Cd Te Xe F F Xe F F Xe F F Xe F F Xe F F Xe F F Xe F F Xe F F Xe F F Xe F F Xe F F Xe F F Xe F F Xe F F Xe F F Xe F F Xe F F Xe F F Xe F F Xe F F Xe F F Xe F F Xe F F Xe F F Xe F F Xe F F Xe F F Xe F F Xe F F Xe F F Xe F F Xe F F Xe F F Xe F F Xe F F Xe F F Xe F F Xe F F Xe F F Xe F F Xe F F Xe F F Xe F F Xe F F Xe F F Xe F F Xe F F Xe F F Xe F F", "substrate_atoms": 100, "positions_from_the_learned_potential_A": [[-6.65, -3.6, 8.11], [-8.86, -4.74, 7.33], [-8.86, -6.29, 9.67], [-6.65, -1.66, 9.84], [-6.65, -3.19, 11.99], [-8.86, -4.65, 11.99], [-8.86, -6.38, 14.21], [-6.65, -1.73, 14.21], [-6.65, -3.19, 16.42], [-8.86, -4.65, 16.42], [-8.86, -6.38, 18.64], [-6.65, -1.73, 18.64], [-6.65, -3.19, 20.85], [-8.86, -4.65, 20.85], [-8.87, -6.38, 23.08], [-6.63, -1.72, 23.03], [-6.65, -3.14, 25.29], [-8.89, -4.61, 25.25], [-8.87, -6.79, 26.95], [-6.67, -1.88, 27.54], [-6.65, 2.78, 8.11], [-8.86, 1.64, 7.33], [-8.86, 0.09, 9.67], [-6.65, 4.72, 9.84], [-6.65, 3.19, 11.99], [-8.86, 1.73, 11.99], [-8.86, 0.0, 14.21], [-6.65, 4.65, 14.21], [-6.65, 3.19, 16.42], [-8.86, 1.73, 16.42], [-8.86, 0.0, 18.64], [-6.65, 4.65, 18.64], [-6.65, 3.19, 20.85], [-8.86, 1.73, 20.85], [-8.85, -0.02, 23.08], [-6.64, 4.62, 23.08], [-6.64, 3.18, 25.36], [-8.85, 1.71, 25.26], [-8.88, -0.27, 27.24], [-6.64, 4.47, 27.62], [-2.22, -3.6, 8.11], [-4.43, -4.74, 7.33], [-4.43, -6.29, 9.67], [-2.22, -1.66, 9.84], [-2.22, -3.19, 11.99], [-4.43, -4.65, 11.99], [-4.43, -6.38, 14.21], [-2.22, -1.73, 14.21], [-2.22, -3.19, 16.42], [-4.43, -4.65, 16.42], [-4.43, -6.38, 18.64], [-2.22, -1.73, 18.64], [-2.22, -3.19, 20.85], [-4.43, -4.65, 20.85], [-4.44, -6.4, 23.08], [-2.21, -1.72, 23.04], [-2.21, -3.21, 25.25], [-4.45, -4.64, 25.25], [-4.44, -6.56, 27.28], [-2.15, -1.98, 27.52], [-6.65, -9.98, 8.11], [-4.43, 1.64, 7.33], [-4.43, 0.09, 9.67], [-6.65, -8.04, 9.84], [-6.65, -9.57, 11.99], [-4.43, 1.73, 11.99], [-4.43, 0.0, 14.21], [-6.65, -8.11, 14.21], [-6.65, -9.57, 16.42], [-4.43, 1.73, 16.42], [-4.43, 0.0, 18.64], [-6.65, -8.11, 18.64], [-6.65, -9.57, 20.85], [-4.43, 1.73, 20.85], [-4.42, 0.02, 23.11], [-6.66, -8.13, 23.06], [-6.65, -9.51, 25.37], [-4.41, 1.71, 25.35], [-4.37, -0.42, 27.16], [-6.64, -8.22, 27.62], [-11.08, -3.6, 8.11], [-4.43, -11.12, 7.33], [-4.43, -12.67, 9.67], [-11.08, -1.66, 9.84], [-11.08, -3.19, 11.99], [-4.43, -11.03, 11.99], [0.0, 0.0, 14.21], [-11.08, -1.73, 14.21], [-11.08, -3.19, 16.42], [-4.43, -11.03, 16.42], [0.0, 0.0, 18.64], [-11.08, -1.73, 18.64], [-11.08, -3.19, 20.85], [-4.43, -11.03, 20.85], [-13.27, -6.38, 23.08], [-11.08, -1.73, 23.04], [-11.09, -3.08, 25.35], [-4.42, -10.99, 25.27], [-8.84, 5.96, 26.93], [-11.11, -1.84, 27.61], [-9.21, 2.2, 48.63], [-1.63, -2.6, 48.64], [-3.5, -0.28, 48.67], [-2.57, -1.45, 45.62], [-3.85, 0.13, 45.64], [-1.29, -3.03, 45.63], [-9.21, 2.19, 42.64], [-1.62, -2.61, 42.64], [-3.52, -0.3, 42.64], [-2.57, -1.45, 39.71], [-3.83, 0.12, 39.71], [-1.3, -3.03, 39.71], [-9.21, 2.19, 36.79], [-1.62, -2.61, 36.79], [-3.52, -0.3, 36.79], [-2.6, -1.46, 33.77], [-3.85, 0.13, 33.51], [-1.32, -3.02, 33.92], [-0.49, 0.32, 30.78], [-1.73, -2.76, 31.09], [-3.84, 0.12, 29.41], [-4.78, -3.27, 48.63], [-6.06, -1.69, 48.64], [-7.93, 0.63, 48.67], [-7.0, -0.54, 45.62], [-8.28, 1.04, 45.64], [-5.72, -2.12, 45.63], [-4.78, -3.28, 42.64], [-6.05, -1.7, 42.64], [-7.95, 0.61, 42.64], [-7.0, -0.54, 39.71], [-8.26, 1.04, 39.71], [-5.74, -2.12, 39.71], [-4.78, -3.28, 36.79], [-6.05, -1.7, 36.79], [-7.95, 0.61, 36.79], [-6.93, -0.55, 33.67], [-8.2, 0.98, 33.17], [-5.69, -2.1, 34.02], [-5.1, 1.51, 30.34], [-5.54, -2.03, 31.14], [-8.29, 0.71, 29.31], [-9.21, -2.36, 48.63], [-10.49, -0.78, 48.64], [-3.5, -4.84, 48.67], [-2.57, -6.01, 45.62], [-3.85, -4.43, 45.64], [-10.15, -1.2, 45.63], [-9.21, -2.37, 42.64], [-10.48, -0.79, 42.64], [-3.52, -4.86, 42.64], [-2.57, -6.01, 39.71], [-3.83, -4.43, 39.71], [-10.17, -1.21, 39.71], [-9.21, -2.37, 36.79], [-10.48, -0.79, 36.79], [-3.52, -4.86, 36.79], [-2.5, -6.02, 33.71], [-3.79, -4.46, 33.43], [-10.08, -1.19, 33.86], [-9.44, 2.19, 30.29], [-10.36, -0.83, 30.87], [-3.93, -5.29, 29.2], [-4.78, -7.83, 48.63], [-6.06, -6.25, 48.64], [-7.93, -3.93, 48.67], [-7.0, -5.1, 45.62], [-8.28, -3.52, 45.64], [-5.72, -6.67, 45.63], [-4.78, -7.83, 42.64], [-6.05, -6.26, 42.64], [-7.95, -3.94, 42.64], [-7.0, -5.1, 39.71], [-8.26, -3.52, 39.71], [-5.74, -6.68, 39.71], [-4.78, -7.83, 36.79], [-6.05, -6.26, 36.79], [-7.95, -3.94, 36.79], [-6.93, -5.1, 33.79], [-8.22, -3.52, 33.72], [-5.66, -6.68, 33.79], [-4.76, -3.65, 30.25], [-6.04, -6.41, 30.84], [-7.85, -4.04, 30.76], [-9.21, -6.92, 48.63], [-10.49, -5.34, 48.64], [-3.5, -9.4, 48.67], [-11.43, -4.19, 45.62], [-3.85, -8.99, 45.64], [-10.15, -5.76, 45.63], [-9.21, -6.92, 42.64], [-10.48, -5.34, 42.64], [-3.52, -9.41, 42.64], [-11.43, -4.19, 39.71], [-3.83, -8.99, 39.71], [-10.17, -5.77, 39.71], [-9.21, -6.92, 36.79], [-10.48, -5.34, 36.79], [-3.52, -9.41, 36.79], [-11.41, -4.2, 33.84], [-3.82, -8.99, 33.83], [-10.13, -5.78, 33.77], [-9.12, -2.45, 30.87], [-10.52, -5.35, 30.74], [-3.48, -9.57, 30.93], [-4.78, -12.39, 48.63], [-6.06, -10.81, 48.64], [-7.93, -8.49, 48.67], [-7.0, -9.66, 45.62], [-8.28, -8.08, 45.64], [-5.72, -11.23, 45.63], [-4.78, -12.39, 42.64], [-6.05, -10.81, 42.64], [-7.95, -8.5, 42.64], [-7.0, -9.66, 39.71], [-8.26, -8.08, 39.71], [-5.74, -11.24, 39.71], [-4.78, -12.39, 36.79], [-6.05, -10.81, 36.79], [-7.95, -8.5, 36.79], [-7.02, -9.67, 33.8], [-8.29, -8.09, 33.8], [-5.73, -11.25, 33.72], [-4.76, -8.0, 30.95], [-6.21, -10.87, 30.73], [-8.03, -8.56, 30.91], [-4.78, 1.29, 48.63], [-6.06, 2.86, 48.64], [-7.93, 5.18, 48.67], [-7.0, 4.02, 45.62], [-8.28, 5.6, 45.64], [-5.72, 2.44, 45.63], [-4.78, 1.28, 42.64], [-6.05, 2.86, 42.64], [-7.95, 5.17, 42.64], [-7.0, 4.01, 39.71], [-8.26, 5.59, 39.71], [-5.74, 2.44, 39.71], [-4.78, 1.28, 36.79], [-6.05, 2.86, 36.79], [-7.95, 5.17, 36.79], [-7.04, 4.02, 33.84], [-8.32, 5.6, 33.76], [-5.76, 2.44, 33.85], [-9.26, -6.94, 30.89], [-6.37, 2.88, 31.04], [-8.07, 5.12, 30.73]], "relaxed_positions_A": [[-6.65, -3.6, 8.11], [-8.86, -4.74, 7.33], [-8.86, -6.29, 9.67], [-6.65, -1.66, 9.84], [-6.65, -3.19, 11.99], [-8.86, -4.65, 11.99], [-8.86, -6.38, 14.21], [-6.65, -1.73, 14.21], [-6.65, -3.19, 16.42], [-8.86, -4.65, 16.42], [-8.86, -6.38, 18.64], [-6.65, -1.73, 18.64], [-6.65, -3.19, 20.85], [-8.86, -4.65, 20.85], [-8.87, -6.37, 23.06], [-6.63, -1.72, 23.06], [-6.64, -3.14, 25.31], [-8.88, -4.6, 25.26], [-8.88, -6.8, 26.9], [-6.67, -1.86, 27.57], [-6.65, 2.78, 8.11], [-8.86, 1.64, 7.33], [-8.86, 0.09, 9.67], [-6.65, 4.72, 9.84], [-6.65, 3.19, 11.99], [-8.86, 1.73, 11.99], [-8.86, 0.0, 14.21], [-6.65, 4.65, 14.21], [-6.65, 3.19, 16.42], [-8.86, 1.73, 16.42], [-8.86, 0.0, 18.64], [-6.65, 4.65, 18.64], [-6.65, 3.19, 20.85], [-8.86, 1.73, 20.85], [-8.85, -0.01, 23.05], [-6.64, 4.64, 23.08], [-6.64, 3.2, 25.34], [-8.85, 1.71, 25.27], [-8.9, -0.31, 27.15], [-6.64, 4.48, 27.63], [-2.22, -3.6, 8.11], [-4.43, -4.74, 7.33], [-4.43, -6.29, 9.67], [-2.22, -1.66, 9.84], [-2.22, -3.19, 11.99], [-4.43, -4.65, 11.99], [-4.43, -6.38, 14.21], [-2.22, -1.73, 14.21], [-2.22, -3.19, 16.42], [-4.43, -4.65, 16.42], [-4.43, -6.38, 18.64], [-2.22, -1.73, 18.64], [-2.22, -3.19, 20.85], [-4.43, -4.65, 20.85], [-4.45, -6.38, 23.07], [-2.21, -1.72, 23.05], [-2.2, -3.2, 25.25], [-4.44, -4.64, 25.27], [-4.44, -6.63, 27.19], [-2.16, -1.95, 27.53], [-6.65, -9.98, 8.11], [-4.43, 1.64, 7.33], [-4.43, 0.09, 9.67], [-6.65, -8.04, 9.84], [-6.65, -9.57, 11.99], [-4.43, 1.73, 11.99], [-4.43, 0.0, 14.21], [-6.65, -8.11, 14.21], [-6.65, -9.57, 16.42], [-4.43, 1.73, 16.42], [-4.43, 0.0, 18.64], [-6.65, -8.11, 18.64], [-6.65, -9.57, 20.85], [-4.43, 1.73, 20.85], [-4.42, 0.02, 23.08], [-6.66, -8.11, 23.07], [-6.65, -9.5, 25.36], [-4.41, 1.73, 25.32], [-4.38, -0.43, 27.04], [-6.66, -8.23, 27.63], [-11.08, -3.6, 8.11], [-4.43, -11.12, 7.33], [-4.43, -12.67, 9.67], [-11.08, -1.66, 9.84], [-11.08, -3.19, 11.99], [-4.43, -11.03, 11.99], [0.0, 0.0, 14.21], [-11.08, -1.73, 14.21], [-11.08, -3.19, 16.42], [-4.43, -11.03, 16.42], [0.0, 0.0, 18.64], [-11.08, -1.73, 18.64], [-11.08, -3.19, 20.85], [-4.43, -11.03, 20.85], [-13.28, -6.37, 23.06], [-11.08, -1.72, 23.06], [-11.09, -3.09, 25.34], [-4.43, -10.99, 25.27], [-8.83, 5.94, 26.88], [-11.11, -1.87, 27.63], [-9.21, 2.17, 48.59], [-1.63, -2.64, 48.6], [-3.5, -0.32, 48.63], [-2.57, -1.49, 45.57], [-3.84, 0.09, 45.6], [-1.29, -3.06, 45.59], [-9.21, 2.16, 42.59], [-1.62, -2.64, 42.59], [-3.52, -0.33, 42.59], [-2.57, -1.49, 39.67], [-3.83, 0.09, 39.67], [-1.3, -3.06, 39.67], [-9.21, 2.16, 36.75], [-1.62, -2.64, 36.75], [-3.52, -0.33, 36.75], [-2.6, -1.51, 33.76], [-3.85, 0.07, 33.63], [-1.33, -3.06, 33.88], [-0.46, 0.34, 30.81], [-1.65, -2.74, 31.06], [-3.78, 0.14, 29.37], [-4.78, -3.3, 48.59], [-6.06, -1.73, 48.6], [-7.93, 0.6, 48.63], [-7.0, -0.57, 45.57], [-8.28, 1.01, 45.6], [-5.72, -2.15, 45.59], [-4.78, -3.31, 42.59], [-6.05, -1.73, 42.59], [-7.95, 0.58, 42.59], [-7.0, -0.57, 39.67], [-8.26, 1.0, 39.67], [-5.73, -2.15, 39.67], [-4.78, -3.31, 36.75], [-6.05, -1.73, 36.75], [-7.95, 0.58, 36.75], [-6.95, -0.58, 33.72], [-8.23, 0.96, 33.46], [-5.71, -2.13, 33.96], [-5.02, 1.5, 30.26], [-5.45, -2.06, 31.1], [-8.31, 0.68, 29.33], [-9.21, -2.39, 48.59], [-10.49, -0.81, 48.6], [-3.5, -4.87, 48.63], [-2.57, -6.04, 45.57], [-3.84, -4.46, 45.6], [-10.15, -1.24, 45.59], [-9.21, -2.4, 42.59], [-10.48, -0.82, 42.59], [-3.52, -4.89, 42.59], [-2.57, -6.04, 39.67], [-3.83, -4.47, 39.67], [-10.17, -1.24, 39.67], [-9.21, -2.4, 36.75], [-10.48, -0.82, 36.75], [-3.52, -4.89, 36.75], [-2.52, -6.04, 33.75], [-3.81, -4.49, 33.66], [-10.12, -1.22, 33.82], [-9.41, 2.18, 30.23], [-10.36, -0.84, 30.93], [-3.92, -5.34, 29.22], [-4.78, -7.86, 48.59], [-6.06, -6.28, 48.6], [-7.93, -3.96, 48.63], [-7.0, -5.13, 45.57], [-8.28, -3.55, 45.6], [-5.72, -6.71, 45.59], [-4.78, -7.87, 42.59], [-6.05, -6.29, 42.59], [-7.95, -3.98, 42.59], [-7.0, -5.13, 39.67], [-8.26, -3.55, 39.67], [-5.73, -6.71, 39.67], [-4.78, -7.87, 36.75], [-6.05, -6.29, 36.75], [-7.95, -3.98, 36.75], [-6.95, -5.13, 33.8], [-8.23, -3.57, 33.78], [-5.69, -6.69, 33.82], [-4.71, -3.69, 30.21], [-6.04, -6.42, 30.92], [-7.84, -3.98, 30.85], [-9.21, -6.95, 48.59], [-10.49, -5.37, 48.6], [-3.5, -9.43, 48.63], [-11.43, -4.22, 45.57], [-3.84, -9.02, 45.6], [-10.15, -5.79, 45.59], [-9.21, -6.96, 42.59], [-10.48, -5.38, 42.59], [-3.52, -9.45, 42.59], [-11.43, -4.22, 39.67], [-3.83, -9.02, 39.67], [-10.17, -5.8, 39.67], [-9.21, -6.96, 36.75], [-10.48, -5.38, 36.75], [-3.52, -9.45, 36.75], [-11.43, -4.23, 33.84], [-3.83, -9.04, 33.86], [-10.16, -5.8, 33.82], [-9.11, -2.42, 30.88], [-10.47, -5.35, 30.85], [-3.46, -9.51, 31.03], [-4.78, -12.42, 48.59], [-6.06, -10.84, 48.6], [-7.93, -8.52, 48.63], [-7.0, -9.69, 45.57], [-8.28, -8.11, 45.6], [-5.72, -11.26, 45.59], [-4.78, -12.42, 42.59], [-6.05, -10.85, 42.59], [-7.95, -8.53, 42.59], [-7.0, -9.69, 39.67], [-8.26, -8.11, 39.67], [-5.73, -11.27, 39.67], [-4.78, -12.42, 36.75], [-6.05, -10.85, 36.75], [-7.95, -8.53, 36.75], [-7.04, -9.71, 33.79], [-8.29, -8.13, 33.84], [-5.76, -11.27, 33.76], [-4.75, -7.97, 30.99], [-6.17, -10.87, 30.82], [-8.02, -8.54, 31.0], [-4.78, 1.25, 48.59], [-6.06, 2.83, 48.6], [-7.93, 5.15, 48.63], [-7.0, 3.98, 45.57], [-8.28, 5.56, 45.6], [-5.72, 2.41, 45.59], [-4.78, 1.25, 42.59], [-6.05, 2.83, 42.59], [-7.95, 5.14, 42.59], [-7.0, 3.98, 39.67], [-8.26, 5.56, 39.67], [-5.73, 2.4, 39.67], [-4.78, 1.25, 36.75], [-6.05, 2.83, 36.75], [-7.95, 5.14, 36.75], [-7.04, 3.97, 33.8], [-8.3, 5.55, 33.77], [-5.77, 2.41, 33.84], [-9.23, -6.94, 30.94], [-6.3, 2.83, 31.05], [-8.05, 5.16, 30.8]], "largest_force_eV_per_A": 0.049}, "notes_on_the_results": {"warnings": ["The joined cell has rearranged, moving an atom of F in XeF₂ by 1.8 Å, and another search could end elsewhere.", "XeF₂ relaxed to a volume 9% under that of the measured structure from which it started."]}, "run_times": ["structure search with the learned potential PET-MAD and D3 (247 atoms): 574 s on 16 vCPUs (Intel Xeon).", "r²SCAN+rVV10 potentials and edges of a bulk crystal in our DFT code, 2 runs (3 to 4 atoms): 5 s each on 16 vCPUs (AMD EPYC).", "HSE06 band edges of a bulk crystal in our DFT code, 2 runs (3 to 4 atoms): 7 to 8 s each on 16 vCPUs (AMD EPYC).", "r²SCAN+rVV10 relaxation of a slab in our DFT code, 5 runs (100 to 247 atoms): 79 to 2,834 s each on 16 vCPUs (AMD EPYC, Intel Xeon).", "r²SCAN+rVV10 single point of a slab in our DFT code, 5 runs (100 to 247 atoms): 92 to 390 s each on 16 vCPUs (Intel Xeon)."]}